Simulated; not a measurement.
{"formula": "NbO2", "space_group": "I4_1/a", "property": "a dopant's or impurity's charge states, levels and formation energy", "of": {"defect": "interstitial Ta"}, "series": ["Guests between the atoms in NbO2 (I4_1/a)", "Ta between the atoms in different crystals"], "results": {"r²SCAN": {"method": {"name": "r²SCAN supercell at one k-point, searched from several starting structures in PBEsol, corrected for its size, and set against HSE06's band edges", "program": "VASP 6.6.1 for the supercells and the alignment of the band edges, and our DFT code for the host's permittivities, gap in HSE06 and competing phases, with our own scripts for the search, the relaxations and the size correction", "known_error": "As it's run here, against 10 measured levels of interstitials (all in Si or Ge), this method was 0.08 eV off on average, or 7% of the gap (18% at worst), where guessing mid-gap is 27% off. Any that it didn't find in the gap (2) count as at its edge. That passed our mark. As it's run here, against 33 measured levels of 4d and 5d metals on a site (21 in Si or Ge), this method was 0.18 eV off on average, or 14% of the gap (35% at worst), and mostly too high, where guessing mid-gap is 26% off. Any that it didn't find in the gap (5) count as at its edge. That passed our mark. The tests of the method as it's run here weren't blind: the calculation, and our rules for which values count, were refined after results on those cases had been seen, though nothing was fitted to them. Formation energies were checked only for 8 interstitial 3d metals in Si, and were 0.43 eV (16%) from measured ones on average, and mostly too low.", "formation_energies": "They are VASP's, and aren't shifted to our DFT code's, since no repeat in that code gave one. Only one of the host's elements is set by our DFT code's formation energy of the host. VASP's PAW files here are lighter, and on 247 binary compounds such files' formation energies differed from our DFT code's by 2% on average, but by up to 0.6 eV an ion in oxides."}, "values": {"stable_charges": null, "transition_levels": null, "formation_energy_with_fermi_level_at_valence_band_top_eV": null, "formation_energy_with_fermi_level_in_mid_gap_eV": null}}, "HSE06": {"method": {"name": "HSE06 supercell at one k-point, with the atoms relaxed from where r²SCAN left them after a search in PBEsol, and corrected for its size", "program": "Our DFT code, after the semilocal runs in VASP 6.6.1, with our own scripts for the search, the relaxations and the size correction", "known_error": "As it's run here, against 9 measured levels of interstitials (all in Si or Ge), this method was 0.13 eV off on average, or 12% of the gap (28% at worst), where guessing mid-gap is 26% off. Any that it didn't find in the gap (2) count as at its edge. That missed our pass mark, since it lacked over a fifth of the levels. It gave no value for 1 more. As it's run here, against 33 measured levels of 4d and 5d metals on a site (21 in Si or Ge), this method was 0.12 eV off on average, or 10% of the gap (32% at worst), and mostly too high, where guessing mid-gap is 26% off. Any that it didn't find in the gap (6) count as at its edge. That passed our mark. The tests of the method as it's run here weren't blind: the calculation, and our rules for which values count, were refined after results on those cases had been seen, though nothing was fitted to them."}, "values": {"stable_charges": null, "transition_levels": null}}, "DD-RSH-CAM": {"method": {"name": "DD-RSH-CAM supercell at one k-point, with the atoms relaxed from where r²SCAN left them after a search in PBEsol, and corrected for its size", "program": "Our DFT code, after the semilocal runs in VASP 6.6.1, with our own scripts for the search, the relaxations and the size correction", "known_error": "As it's run here, against 9 measured levels of interstitials (all in Si or Ge), this method was 0.23 eV off on average, or 20% of the gap (54% at worst), and mostly too high, where guessing mid-gap is 26% off. Any that it didn't find in the gap (2) count as at its edge. That missed our pass mark, since it lacked over a fifth of the levels. It gave no value for 1 more. As it's run here, against 31 measured levels of 4d and 5d metals on a site (21 in Si or Ge), this method was 0.17 eV off on average, or 13% of the gap (32% at worst), and mostly too high, where guessing mid-gap is 25% off. Any that it didn't find in the gap (6) count as at its edge. That passed our mark. It gave no value for 2 more. The tests of the method as it's run here weren't blind: the calculation, and our rules for which values count, were refined after results on those cases had been seen, though nothing was fitted to them."}, "values": {"stable_charges": null, "transition_levels": null}}}, "agreement": "No functional gave this defect settled charges or levels, so there are none to compare.", "explaining_quantities": {"about": "These are for the first supercell, and the charges that came out stable, except those whose energy is only an estimate. Each functional relaxes from the last one's structure, and stops once it's predicted to gain under 8 meV more (16 in r²SCAN, after its first step), so distances may be a few hundredths of an Å off its own minimum, or still the last one's. One k-point can split bonds that should be equal, by as much as 6% for a soft centre in a narrow gap, and so a splitting of that size doesn't show a real distortion. A guest's move off its site may be false too. Orbitals are Kohn–Sham ones at the supercell's one k-point, which misses the band edges, and count from that functional's own valence-band top with no correction for the cell's charge, so they aren't transition levels. The nearest atoms needn't all be bonded.", "host_band_edges_on_r²SCAN's_structure_with_the_mean_potentials_aligned": {"r²SCAN": {"valence_band_top_eV": 0.0, "conduction_band_bottom_eV": 0.7}, "HSE06": {"valence_band_top_eV": -0.5, "conduction_band_bottom_eV": 1.0}}, "r²SCAN": {"moments_and_shares": "within VASP's atomic spheres", "by_charge": {"+3": {"is_settled": false, "nearest_atoms_Å": {"O": [2.11, 2.12, 2.12, 2.12, 2.13, 2.13]}, "largest_move_of_a_host_atom_Å": 0.54, "the_cell's_moment_μB": 0, "highest_filled_orbital": {"eV": 0.26, "percent_on_the_guest": 0}, "lowest_empty_orbital": {"eV": 0.69, "percent_on_the_guest": 0}}, "+1": {"is_settled": false, "nearest_atoms_Å": {"O": [2.11, 2.12, 2.12, 2.12, 2.12, 2.13]}, "largest_move_of_a_host_atom_Å": 0.57, "the_cell's_moment_μB": 0, "highest_filled_orbital": {"eV": 0.17, "percent_on_the_guest": 1}, "lowest_empty_orbital": {"eV": 0.73, "percent_on_the_guest": 0}}}}, "HSE06": {"moments_and_shares": "Hirshfeld's and Voronoi's, in our DFT code", "by_charge": {"+3": {"is_settled": false, "nearest_atoms_Å": {"O": [2.11, 2.12, 2.12, 2.12, 2.12, 2.13]}, "largest_move_of_a_host_atom_Å": 0.56, "the_cell's_moment_μB": 0, "highest_filled_orbital": {"eV": 0.38, "percent_on_the_guest": 0}, "lowest_empty_orbital": {"eV": 1.47, "percent_on_the_guest": 1}}, "+1": {"is_settled": false, "nearest_atoms_Å": {"O": [2.11, 2.11, 2.11, 2.13, 2.13, 2.14]}, "largest_move_of_a_host_atom_Å": 0.57, "the_cell's_moment_μB": 0, "highest_filled_orbital": {"eV": 0.29, "percent_on_the_guest": 1}, "lowest_empty_orbital": {"eV": 1.48, "percent_on_the_guest": 2}}}}, "DD-RSH-CAM": {"moments_and_shares": "Hirshfeld's and Voronoi's, in our DFT code", "by_charge": {"+3": {"is_settled": false, "nearest_atoms_Å": {"O": [2.1, 2.11, 2.11, 2.12, 2.12, 2.13]}, "largest_move_of_a_host_atom_Å": 0.56, "the_cell's_moment_μB": 0, "highest_filled_orbital": {"eV": 0.37, "percent_on_the_guest": 0}, "lowest_empty_orbital": {"eV": 1.5, "percent_on_the_guest": 1}}, "+1": {"is_settled": false, "nearest_atoms_Å": {"O": [2.1, 2.1, 2.1, 2.12, 2.12, 2.13]}, "largest_move_of_a_host_atom_Å": 0.56, "the_cell's_moment_μB": 0, "highest_filled_orbital": {"eV": 0.28, "percent_on_the_guest": 0}, "lowest_empty_orbital": {"eV": 1.52, "percent_on_the_guest": 2}}}}}, "structure": {"host": {"relaxed_in": "r²SCAN", "relaxed_by": "our DFT code", "origin_choice": 2, "cell": {"a": 13.726, "c": 5.99}, "sites": [["Nb", "16f", 0.114, 0.1244, 0.4736], ["Nb", "16f", 0.1251, 0.3845, 0.2206], ["O", "16f", 0.0127, 0.3742, 0.9898], ["O", "16f", 0.0259, 0.3757, 0.5032], ["O", "16f", 0.1251, 0.0129, 0.2573], ["O", "16f", 0.125, 0.0239, 0.7486]], "starting_structure": "a measured one from the Crystallography Open Database"}, "defect_in_r²SCAN": {"supercell_vectors_Å": [[-6.863, -6.863, -2.995], [-6.863, 6.863, -2.995], [0.0, 0.0, -11.981]], "the_16_nearest_atoms_from_the_guest_by_charge_Å": {"+3, not settled": [["O", -1.52, -0.46, 1.4], ["O", 1.54, 0.44, -1.38], ["O", -0.15, 2.11, -0.04], ["O", -1.51, -0.48, -1.42], ["O", 0.16, -2.12, 0.03], ["O", 1.52, 0.48, 1.41], ["Nb", -1.69, 1.65, 1.36], ["Nb", 1.71, -1.66, -1.35], ["Nb", 1.72, -1.62, 1.39], ["Nb", -1.71, 1.62, -1.4], ["Nb", -1.95, -2.19, -0.02], ["Nb", 1.96, 2.21, 0.02], ["O", -0.34, 1.72, 2.95], ["O", -0.33, 1.69, -3.0], ["O", 0.37, -1.77, -2.96], ["O", 0.34, -1.73, 2.99]], "+1, not settled": [["O", -1.51, -0.48, 1.39], ["O", -0.14, 2.11, -0.03], ["O", 0.17, -2.11, -0.01], ["O", 1.52, 0.47, 1.41], ["O", 1.53, 0.46, -1.39], ["O", -1.49, -0.5, -1.44], ["Nb", -1.7, 1.63, 1.35], ["Nb", -1.68, 1.6, -1.4], ["Nb", 1.72, -1.63, 1.35], ["Nb", 1.72, -1.63, -1.38], ["Nb", -1.94, -2.22, -0.03], ["Nb", 1.96, 2.21, 0.01], ["O", -0.35, 1.71, 2.95], ["O", 0.37, -1.78, 2.96], ["O", -0.32, 1.69, -3.02], ["O", 0.37, -1.78, -2.98]]}}}, "notes": {"on all the methods": ["Charges from +3 to +1 were calculated, in a supercell of 96 atoms whose images lie 10.2 Å apart. There, at one mean-value k-point, away from Γ, VASP relaxed 41 defect structures with PBEsol, and then, with r²SCAN, the best at each charge that the defect held. A relaxation stops, often at its first step in the second functional, once it is predicted to gain under 4 meV more in the first or 8 meV in the second (16 after its first step), and that gain is counted. One that runs out of steps may have up to 50 meV left. The size correction (after Kumagai and Oba) uses a static permittivity of 22 to 36 by axis.", "Only its likeliest places were calculated, so a lower one may have been missed.", "A guest that takes a host atom's site, and leaves that atom between the others, can count as this defect too, but the search often misses such forms. The values aren't compared with those of the two as separate defects, which may cost less.", "Only the nearest neighbours are listed, so longer bonds may be left out.", "Every value leaves out spin–orbit coupling, which in r²SCAN hardly changes the host's gap. It is strong in the 5d shell of Ta, so any level or spin that involves that shell is less sure.", "The host was relaxed with its symmetry kept. On a coarser k-mesh that both codes took, VASP's gap with the supercell's PAW files differs from our DFT code's in HSE06 by −0.031 eV (−2.1%).", "DD-RSH-CAM's share of exact exchange comes from the electronic permittivity in r²SCAN, and wasn't made self-consistent. Fitted to the screening in the random-phase approximation on r²SCAN's bands, its inverse range is 1.37 Å⁻¹.", "The search can miss a lower structure. In the quickest 59 settled defects of a random sample, twelve further random starting structures at each charge that they held lowered the least energy at some Fermi level by over 0.1 eV in 8, in r²SCAN's first supercell, and by up to 1.3 eV (26% of that gap). This record's search had no such random structures.", "These energies are the first supercell's alone, at one k-point. ", "To scale any error here, 0.1 eV is 6.7% of this crystal's gap in HSE06. The tests and other runs of ours that the methods' notes cite mostly used earlier builds of the programs."], "on r²SCAN": ["The band edges are HSE06's, by our DFT code, 1.5 eV apart, with the top placed by VASP. Aligned by the mean electrostatic potential, HSE06's valence-band top lies 0.50 eV below r²SCAN's, and its conduction-band bottom 0.31 eV above r²SCAN's, whose gap is 0.70 eV with the supercell's settings. Unless it is said below, a deep level stays put while those edges move, so its depth changes by that edge's shift.", "The defect's levels aren't settled, since the perfect crystal itself gains by the distortion that the defect sets off.", "What follows is what came out all the same, and none of it is settled. Started from the distortion around one of the defect's states, the perfect supercell falls by 0.74 eV in PBEsol, and each state's energy may hold a gain of that kind. As the Fermi level rises through the gap, the defect's charge goes from +3 to +1, then 0. (+3/+1) isn't settled: at a charge of +2, no sure result came of the search for a distortion that traps its electron. Whatever that state's energy, the charges +3 and +1 cross 0.79 eV above the valence-band top and 0.71 eV below the conduction-band bottom. The charge of +1 may not be stable at all, since the state at a charge of +2 may lie lower. (+1/0) isn't settled: at a charge of 0, its electron might trap itself in so polar a crystal, and no distortion that would trap it was calculated. It isn't known whether the defect can turn negative.", "At a charge of +3, it has 6 O at 2.12 Å. At a charge of +1, it has 6 O at 2.12 Å.", "Formation energy, not settled: 1.32 eV with the Fermi level in mid-gap (−0.93 eV at the valence-band top and 2.08 eV or less at the conduction-band bottom), under the conditions of growth that favour the defect most, with a chemical potential, counted from the element at 0 K, of −1.26 eV for Ta, in equilibrium with solid Nb₂O₃ (structure by analogy) and solid Ta₂O₅ (structure by analogy). Where the energy is below zero, the defect would form until it had moved the Fermi level.", "Where Ta has a partly filled d or f shell, its levels are less sure, since r²SCAN misplaces such a shell. No sure result came of the search for a distortion that traps an electron at a charge of +3, so a lower state at a charge of +2 may have been missed.", "These further numbers aren't settled. With a calculated band mass of 8.6 free-electron masses, a hydrogen-like model would bind the electron at a charge of +2 by roughly 1.2 eV, though it doesn't hold for so tight an orbit. With a calculated band mass of 8.6 free-electron masses, a hydrogen-like model would bind the electron at a charge of 0 by roughly 0.13 eV, though it doesn't hold for so tight an orbit.", "The chemical potentials rest on energies at 0 K in r²SCAN, by our DFT code, of the elements, the host and any competing phases, each relaxed within its symmetry and searched for lower magnetic states in small cells. Those phases were picked from lists of known and predicted crystals by earlier calculations and learned potentials' estimates, so one may have been missed. Unmeasured cells that seem to be only the host with a little of the guest weren't counted.", "The potentials depend on a compound of which our lists have no measured structure. If it isn't really so stable, the defect would usually cost less.", "By these energies, which may misrank them, this crystal lies at least 3 meV per atom above another form of its formula. Competing phases that are at least four fifths that formula were raised by as much for that part of their atoms, or that difference would count many times over."], "on HSE06": ["The defect's levels aren't settled, since the perfect crystal itself gains by the distortion that the defect sets off. What follows is what came out all the same, and none of it is settled. Started from the distortion around one of the defect's states, the perfect supercell falls by 0.74 eV in PBEsol, and each state's energy may hold a gain of that kind.", "Our DFT code then relaxed the perfect cell and two of the defect's structures in HSE06, on the same lattice. The perfect cell's atoms moved by up to 0.03 Å, which gained 0.30 eV, and the defect's structures were given the same moves beforehand. The valence-band top and the gap of 1.50 eV are HSE06's by our DFT code for the crystal's own cell, whose atoms were relaxed likewise, but on a k-mesh and with its symmetry kept. That hardly changed the gap.", "At each structure's end our DFT code searched for a lower electronic state, with the net spin free. The atoms were held in that search, so it can miss a state that is lower only once they have moved. For the states that count it found none more than 0.03 eV lower.", "As the Fermi level rises through the gap, the defect's charge goes from +3 to +1, then 0. (+3/+1) isn't settled: at a charge of +2, no sure result came of the search for a distortion that traps its electron. Whatever that state's energy, the charges +3 and +1 cross 0.85 eV above the valence-band top and 0.65 eV below the conduction-band bottom. The charge of +1 may not be stable at all, since the state at a charge of +2 may lie lower. (+1/0) isn't settled: at a charge of 0, its electron might trap itself in so polar a crystal, and no distortion that would trap it was calculated. It isn't known whether the defect can turn negative.", "Counting from the valence-band top, the study from r²SCAN's energies, in the same gap, has (+3/+1) unsettled at 0.79 eV; (+1/0) not settled.", "At a charge of +3, it has 6 O at 2.12 Å. At a charge of +1, it has 6 O at 2.11 to 2.14 Å.", "The defect's own relaxation in HSE06 gained 0.85 eV at +3 and 0.78 eV at +1.", "Where Ta has a partly filled d or f shell, its levels are less sure, since its starting structures and spins come from semilocal functionals, and a hybrid too can misplace such a shell. No sure result came of the search for a distortion that traps an electron at a charge of +3, so a lower state at a charge of +2 may have been missed."], "on DD-RSH-CAM": ["The defect's levels aren't settled, since the perfect crystal itself gains by the distortion that the defect sets off. What follows is what came out all the same, and none of it is settled. Started from the distortion around one of the defect's states, the perfect supercell falls by 0.74 eV in PBEsol, and each state's energy may hold a gain of that kind.", "Our DFT code then relaxed the perfect cell and two of the defect's structures in DD-RSH-CAM, on the same lattice. The perfect cell's atoms moved by up to 0.04 Å, which gained 0.40 eV, and the defect's structures were given the same moves beforehand. The valence-band top and the gap of 1.53 eV are DD-RSH-CAM's by our DFT code for the crystal's own cell, whose atoms were relaxed likewise, but on a k-mesh and with its symmetry kept. That narrowed the gap by 0.02 eV. DD-RSH-CAM's share of exact exchange falls from 100% at short range to 10% at long range, which is the inverse of the crystal's electronic permittivity, and is half way between at 0.3 Å. Where a band edge is made of d levels whose shell isn't full, DD-RSH-CAM's gap can be far too wide: by 1 to 3 eV in the monoxides from MnO to NiO (Liu et al., 2020, J. Phys.: Condens. Matter 32, 015502). In our tests it is 0.7 eV too wide in TiO₂, whose shell is empty, and in LiCoO₂, whose cobalt has no moment, it is 6.5 eV where HSE06 gives 4.2.", "At each structure's end our DFT code searched for a lower electronic state, with the net spin free. The atoms were held in that search, so it can miss a state that is lower only once they have moved. For the states that count it found none more than 0.03 eV lower.", "As the Fermi level rises through the gap, the defect's charge goes from +3 to +1, then 0. (+3/+1) isn't settled: at a charge of +2, no sure result came of the search for a distortion that traps its electron. Whatever that state's energy, the charges +3 and +1 cross 0.87 eV above the valence-band top and 0.66 eV below the conduction-band bottom. The charge of +1 may not be stable at all, since the state at a charge of +2 may lie lower. (+1/0) isn't settled: at a charge of 0, its electron might trap itself in so polar a crystal, and no distortion that would trap it was calculated. It isn't known whether the defect can turn negative.", "Counting from the valence-band top, the study from r²SCAN's energies, in HSE06's gap of 1.5 eV, has (+3/+1) unsettled at 0.79 eV; (+1/0) not settled.", "At a charge of +3, it has 6 O at 2.11 Å. At a charge of +1, it has 6 O at 2.10 to 2.13 Å.", "The defect's own relaxation in DD-RSH-CAM gained 1.01 eV at +3 and 0.97 eV at +1.", "Where Ta has a partly filled d or f shell, its levels are less sure, since its starting structures and spins come from semilocal functionals, and a hybrid too can misplace such a shell. No sure result came of the search for a distortion that traps an electron at a charge of +3, so a lower state at a charge of +2 may have been missed."]}, "run_times": ["HSE06 single point, with a search for lower states, in our DFT code (96 atoms): 24 s on one H100.", "HSE06 relaxation, with a search for lower states, in our DFT code (96 atoms): 22 s on one H200.", "HSE06 band edges of the host in our DFT code (48 atoms): 78 s on 16 vCPUs (AMD EPYC).", "HSE06 relaxation of the host's own cell in our DFT code (48 atoms): 531 s on 8 vCPUs (AMD EPYC).", "HSE06 band edges of the host in our DFT code (48 atoms): 174 s on 8 vCPUs (AMD EPYC).", "HSE06 relaxation, with a search for lower states, in our DFT code, 3 runs (96 to 97 atoms): 1,776 to 4,489 s each on 8 vCPUs (AMD EPYC, Intel Xeon).", "DD-RSH-CAM single point, with a search for lower states, in our DFT code (96 atoms): 1,135 s on 8 vCPUs (AMD EPYC).", "DD-RSH-CAM relaxation, with a search for lower states, in our DFT code, 4 runs (96 to 97 atoms): 818 to 6,325 s each on 8 vCPUs (AMD EPYC, Intel Xeon).", "DD-RSH-CAM band edges of the host in our DFT code (48 atoms): 197 s on 16 vCPUs (AMD EPYC).", "DD-RSH-CAM relaxation of the host's own cell in our DFT code (48 atoms): 778 s on 8 vCPUs (AMD EPYC).", "DD-RSH-CAM band edges of the host in our DFT code (48 atoms): 281 s on 8 vCPUs (AMD EPYC)."]}